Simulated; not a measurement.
{"reaction": "[Al(H₂O)₆]³⁺ + H₂NSO₃⁻ ⇌ [Al(H₂NSO₃)(H₂O)₅]²⁺ + H₂O", "what": "Binding of H₂NSO₃⁻, to give Al(III) with 1 × sulfamate, at a net charge of +2", "ligand": {"name": "sulfamate", "as_a_neutral_molecule": "H₃NSO₃", "SMILES_without_its_movable_protons,_and_with_its_donors_numbered": "[O-:1]S([NH2:4])(=[O:2])=[O:3]"}, "about": "An equilibrium in water at 25 °C and infinite dilution, of the sort that decides what wet etches, cleans and polishes dissolve and keep in solution. A complex here has one central atom, and is given in its lowest form found, with whatever number of bound waters that has. Ions and ligands are crossed to fill series, so many of these species would really precipitate, polymerise or react further, or form too slowly to be seen, and none of that is considered.", "series": ["Binding of H₂NSO₃⁻, to give M(III) with 1 × sulfamate, at a net charge of +2", "Binding of L, with a charge of −1, to give Al(III) with 1 × L, at a net charge of +2", "Binding of H₂NSO₃⁻, to give Al(III) with n × sulfamate, at a net charge of +3 − n"], "method": {"solvent": "There are two models of the water, both inside a continuum. The fuller one gives each solute 12 explicit outer waters, beyond any that are bound to its centre. The other has no outer waters. The continuum has no hydrogen bonds, and hydrates small or highly charged ions too weakly, so without outer waters a reaction that neutralises charge is often too favourable by many powers of ten.", "structures": "The learned potential OrbMol-v2, with a cheap continuum and corrections from DFT, searched the number of bound waters, the donors, the protons' places, the shape and the conformation. The lowest forms were then relaxed in B3LYP-D4 by PySCF, in C-PCM water with SMD's radii, with def2-SVP on H to F, def2-TZVP on heavier atoms (less the main groups' f functions), and diffuse functions on N, chalcogens and halogens. They were ranked by their free energy in ωB97M-V, the main method, less 8 kJ/mol for each bound water, which is our estimate of its gain from outer waters. The lowest was given outer waters, as were any close second and any likely form with one or two more bound waters, which may last only among outer ones. The lowest of those was then taken, by that method and the potential's vibrations, or by DFT's own where those were in doubt. It's used in every method. The model with no outer waters uses the form from which that cluster was begun, which needn't be its own lowest. Except under its clusters, a species is described below as it is with no outer waters.", "outer_waters": "The learned potential searched about 250 arrangements of the outer waters on that form, and B3LYP-D4 relaxed the whole of the likeliest cluster in which the solute keeps its protons and ligands. Its vibrations are from one-sided differences of DFT's forces, less the potential's estimate of their anharmonic error. A solute X has the chemical potential of X(H₂O)₁₂, less that of (H₂O)₁₂ at a twelfth of the liquid's concentration. One minimum so stands for the liquid's many arrangements. Bound waters may come off as it relaxes, which leaves more than 12 outer ones, and those further ones are subtracted at water's own chemical potential. The solute's conformation isn't searched again among the waters, so it may keep an inner hydrogen bond that they would really open. A free ligand, or an ion with only water's ligands, usually has the mean of two or three independent searches. Any CCSD(T) value with outer waters is ωB97M-V's, plus what CCSD(T) changes in the reaction without them, in which each proton is for this counted as H₃O⁺ less H₂O. There is none if a species has another form among the waters.", "free_energies": "All methods share the terms for nuclear motion: a rigid rotor with B3LYP-D4's unscaled harmonic vibrations, from differences of its forces, with Grimme's free-rotor entropy for modes under about 100 cm⁻¹. Small imaginary wavenumbers, which waters' nearly free turns often give, count as real. The terms include the spin's multiplicity and the symmetry number, which for a complex and its clusters is that of its donors on the nearest ideal polyhedron, halved if it's chiral and its ligand isn't. A linear complex has the whole molecule's, if that is larger. Other forms, conformers and orbital degeneracy aren't counted. Solutes are at 1 mol/L, and water is the pure liquid.", "energies": "Final energies are single points by PySCF, in the def2-TZVPD basis with density fitting, in SMD's continuum of water at 25 °C, with SMD18's radii for Br and I and at least 2 Å for each metal. Elements past Kr have def2's scalar-relativistic core potentials, and there is no other relativity, no spin–orbit coupling and no counterpoise correction. The second continuum is C-PCM, with 1.2 times the van der Waals radii (1.32 Å for H, and at least 2.4 Å for metals) and no surface tensions. The values in a vacuum are on the same structures. There most ions with two or more negative charges don't bind their last electrons, which only the basis holds in. CCSD(T) is a composite estimate of its basis limit in a vacuum, with ωB97M-V's solvation energy added: Hartree–Fock in quadruple zeta, MP2's correlation extrapolated from triple and quadruple zeta (both by PySCF), and Psi4's DLPNO-CCSD(T) less its local MP2 in triple zeta, with its normal cut-offs, but for a tight one on pairs and looser ones on triples. The bases are jun-cc-pV(n+d)Z for H, B to F and Al to Cl, cc-pwCVnZ for the d block, and aug-cc-pwCVnZ less its highest diffuse shell for the heavier p block, with core potentials from Cu on. The d block's outer cores and the heavier p block's d shells are correlated, and other cores are frozen. On 14 small reactions of ours, the local approximation was 0.014 eV (0.6% of their mean size) from canonical CCSD(T) on average, and at most 0.04 eV (3%), and bound every complex a little too weakly.", "water": "With outer waters, a water molecule's chemical potential is the step from (H₂O)₁₂ to (H₂O)₁₃, by the means of about 16 searches of each. Without them, it's that of one molecule in the continuum, at 55.34 mol/L.", "properties": "Charges, spins and Wiberg's bond orders are of ωB97M-V's orbitals in SMD, in intrinsic atomic orbitals that are built on the free atoms' Hartree–Fock orbitals. The frontier levels are that calculation's too, where the lowest empty one is often a diffuse state, and the dipole is about the centre of mass.", "tests": "Of 464 species that were searched again with twice the starts, 13 came out over 14 kJ/mol lower with outer waters, which is 2.5 powers of ten in a constant, and 13 as much higher. The largest fall was 25 kJ/mol. Of 925 searches of outer waters on ions that had several, 1 ended over 25 kJ/mol above their middle one, or the lower of two. Such a stray is left out, but wouldn't be noticed in a complex with a ligand, which nearly always has only one. In 189 reactions with no outer waters, ωB97M-V/def2-QZVPPD was 2.9 kJ/mol from the main method on average (4.2% of their free energies' mean size). In 189 reactions with no outer waters, ωB97M-V by Psi4 was 0.9 kJ/mol from the main method on average (1.3% of their free energies' mean size).", "runs": "The runs below include those on rival forms, whose warnings needn't apply to the forms that are used."}, "results": [{"model": "with 12 outer waters", "equation": "[Al(H₂O)₆]³⁺ + H₂NSO₃⁻ ⇌ [Al(H₂NSO₃)(H₂O)₅]²⁺ + H₂O", "known_error": "Against 553 binding constants that were measured, or follow from measured constants, ωB97M-V's values with 12 outer waters were 2.5 powers of ten off on average (50% of their mean size), with a mean error of +1.8. The other methods' average misses were: PBE0-D3(BJ) 3.3, r²SCAN-D4 2.9, CCSD(T) 2.5 (on 131). Between like-charged cases that differ only in the ion or the ligand, the 2741 changes were off by 67% of their measured mean size, and 92% of the 1754 of a power of ten or more had the right sign. Within one oxidation state, the 2708 changes were off by 67% of their measured mean size, and 92% of the 1736 of a power of ten or more had the right sign. The check of ωB97M-V, whose marks were 2 powers of ten, 50% and 85%, was missed. For the 270 with a ligand that we class, like this one, as binding by one donor, the mean error was +0.3, with a standard deviation of 1.9. For the 51 with this case's charges, the mean error was +0.3, with a standard deviation of 2.1. For the 10 with this ion, the mean error was +3.8, with a standard deviation of 4.7. Too few have this ligand to give an error for those.", "scatter": "Independent searches of one solute's outer waters scatter by about 6 kJ/mol, which here is a standard deviation of about 1.3 in the value.", "log₁₀ K of binding": {"ωB97M-V": -1.7, "PBE0-D3(BJ)": -0.4, "r²SCAN-D4": -1.6, "CCSD(T)": -1.6}, "agreement": "The 4 methods agree in sign, and span 1.3, or 76% of ωB97M-V's value. They share the structures and the model of the water, whose errors aren't in that spread."}, {"model": "with no outer waters", "equation": "[Al(H₂O)₆]³⁺ + H₂NSO₃⁻ ⇌ [Al(H₂NSO₃)(H₂O)₅]²⁺ + H₂O", "known_error": "Against 553 binding constants that were measured, or follow from measured constants, ωB97M-V's values with no outer waters were 9.3 powers of ten off on average (185% of their mean size), with a mean error of +9.3. The other methods' average misses were: PBE0-D3(BJ) 10.0, r²SCAN-D4 10.1, LC-ωPBE-D3(BJ) 10.4, CCSD(T) 9.1 (on 188). Between like-charged cases that differ only in the ion or the ligand, the 2741 changes were off by 121% of their measured mean size, and 93% of the 1754 of a power of ten or more had the right sign. Within one oxidation state, the 2708 changes were off by 120% of their measured mean size, and 93% of the 1736 of a power of ten or more had the right sign. The check of ωB97M-V, whose marks were 2 powers of ten, 50% and 85%, was missed. For the 270 with a ligand that we class, like this one, as binding by one donor, the mean error was +6.9, with a standard deviation of 5.1. For the 51 with this case's charges, the mean error was +10.5, with a standard deviation of 5.4. For the 10 with this ion, the mean error was +20.4, with a standard deviation of 11.9. Too few have this ligand to give an error for those.", "log₁₀ K of binding": {"ωB97M-V": 3.8, "PBE0-D3(BJ)": 4.8, "r²SCAN-D4": 4.5, "LC-ωPBE-D3(BJ)": 4.3, "CCSD(T)": 3.9}, "agreement": "The 5 methods agree in sign, and span 1.0, or 26% of ωB97M-V's value. They share the structures and the model of the water, whose errors aren't in that spread.", "in_another_continuum": {"ωB97M-V in C-PCM": 10.8}}], "free_energy's_parts_kJ_per_mol": {"ωB97M-V energy in a vacuum": -1259.8, "ωB97M-V SMD solvation": 1216.0, "B3LYP-D4 nuclear motion, with spin and symmetry": 22.0, "total with no outer waters": -21.8, "ωB97M-V change to the model with outer waters": 31.5, "total with 12 outer waters": 9.7}, "species": [{"species": "[Al(H₂O)₆]³⁺", "spin": "singlet", "coordination_number": 6, "shape": "octahedral", "bonds_to_the_centre": [{"donor": "H₂O", "B3LYP-D4_lengths_Å": [1.901, 1.901, 1.902, 1.902, 1.902, 1.903], "ωB97M-V_bond_orders": [0.38, 0.38, 0.38, 0.38, 0.37, 0.38]}], "ωB97M-V_charges_e": {"Al": 1.6, "H₂O, on average": 0.23}, "most_positive_proton": {"on": "O", "ωB97M-V_charge_e": 0.462, "B3LYP-D4_bond_length_Å": 0.973}, "ωB97M-V_levels_eV": {"highest filled": -13.354, "lowest empty": 0.156}, "ωB97M-V_dipole_D": 2.11, "ωB97M-V_SMD_solvation_energy_kJ_per_mol": -1971.8, "CCSD_T1_diagnostic": 0.008, "B3LYP-D4_zero_point_energy_kJ_per_mol": 400.5, "B3LYP-D4_symmetric_stretch_of_the_bonds_to_the_centre_cm⁻¹": 475, "symmetry_number": 24, "searched": {"relaxations by the learned potential": 264, "constitutions ranked by DFT": 7, "forms that DFT began to relax": 2}, "its_clusters_with_outer_waters": [{"hydrogen_bonds_given_to_the_outer_waters": 12, "hydrogen_bonds_taken_from_them": 1, "ωB97M-V_charge_on_them_e": 1.05, "B3LYP-D4_bonds_to_the_centre_Å": {"H₂O": [1.897, 1.899, 1.904, 1.906, 1.91, 1.936]}, "ωB97M-V_chemical_potential_less_that_with_no_outer_waters_kJ_per_mol": -100.9}, {"hydrogen_bonds_given_to_the_outer_waters": 12, "hydrogen_bonds_taken_from_them": 1, "ωB97M-V_charge_on_them_e": 1.06, "B3LYP-D4_bonds_to_the_centre_Å": {"H₂O": [1.897, 1.903, 1.908, 1.912, 1.913, 1.917]}, "ωB97M-V_chemical_potential_less_that_with_no_outer_waters_kJ_per_mol": -102.1}, {"hydrogen_bonds_given_to_the_outer_waters": 12, "hydrogen_bonds_taken_from_them": 1, "ωB97M-V_charge_on_them_e": 1.04, "B3LYP-D4_bonds_to_the_centre_Å": {"H₂O": [1.903, 1.906, 1.907, 1.907, 1.916, 1.925]}, "ωB97M-V_chemical_potential_less_that_with_no_outer_waters_kJ_per_mol": -100.4}]}, {"species": "H₂NSO₃⁻", "spin": "singlet", "most_positive_proton": {"on": "N", "ωB97M-V_charge_e": 0.327, "B3LYP-D4_bond_length_Å": 1.023}, "ωB97M-V_most_negative_donor's_charge_e": -1.08, "ωB97M-V_levels_eV": {"highest filled": -9.889, "lowest empty": 1.047}, "ωB97M-V_dipole_D": 5.49, "ωB97M-V_SMD_solvation_energy_kJ_per_mol": -295.9, "CCSD_T1_diagnostic": 0.0154, "B3LYP-D4_zero_point_energy_kJ_per_mol": 103.3, "symmetry_number": 1, "searched": {"relaxations by the learned potential": 176, "constitutions ranked by DFT": 1, "forms that DFT began to relax": 1}, "its_clusters_with_outer_waters": [{"hydrogen_bonds_given_to_the_outer_waters": 2, "hydrogen_bonds_taken_from_them": 6, "ωB97M-V_charge_on_them_e": -0.24, "ωB97M-V_chemical_potential_less_that_with_no_outer_waters_kJ_per_mol": 7.6}, {"hydrogen_bonds_given_to_the_outer_waters": 2, "hydrogen_bonds_taken_from_them": 6, "ωB97M-V_charge_on_them_e": -0.25, "ωB97M-V_chemical_potential_less_that_with_no_outer_waters_kJ_per_mol": 9.0}, {"hydrogen_bonds_given_to_the_outer_waters": 2, "hydrogen_bonds_taken_from_them": 7, "ωB97M-V_charge_on_them_e": -0.27, "ωB97M-V_chemical_potential_less_that_with_no_outer_waters_kJ_per_mol": 6.2}]}, {"species": "[Al(H₂NSO₃)(H₂O)₅]²⁺", "spin": "singlet", "coordination_number": 6, "shape": "octahedral", "opposite_each_other": ["H₂O and H₂O", "H₂O and H₂O", "H₂O and sulfuryl O of H₂NSO₃"], "bonds_to_the_centre": [{"donor": "sulfuryl O of H₂NSO₃", "B3LYP-D4_lengths_Å": [1.878], "ωB97M-V_bond_orders": [0.44]}, {"donor": "H₂O", "B3LYP-D4_lengths_Å": [1.906, 1.911, 1.911, 1.914, 1.918], "ωB97M-V_bond_orders": [0.37, 0.36, 0.37, 0.37, 0.38]}], "ωB97M-V_charges_e": {"Al": 1.53, "H₂NSO₃": -0.57, "H₂O, on average": 0.21}, "most_positive_proton": {"on": "O", "ωB97M-V_charge_e": 0.461, "B3LYP-D4_bond_length_Å": 0.973}, "ωB97M-V_levels_eV": {"highest filled": -11.216, "lowest empty": 0.274}, "ωB97M-V_dipole_D": 23.77, "ωB97M-V_SMD_solvation_energy_kJ_per_mol": -1020.8, "CCSD_T1_diagnostic": 0.012, "B3LYP-D4_zero_point_energy_kJ_per_mol": 447.2, "symmetry_number": 4, "searched": {"relaxations by the learned potential": 220, "constitutions ranked by DFT": 18, "forms that DFT began to relax": 9}, "B3LYP-D4_harmonic_wavenumbers_cm⁻¹": "48 110 113 127 154 175 184 192 213 217 235 245 261 267 272 279 294 302 314 320 326 362 366 406 432 460 500 527 537 544 558 587 612 705 718 732 752 762 832 903 926 1014 1101 1158 1279 1543 1590 1592 1599 1614 1618 3187 3458 3466 3548 3726 3728 3737 3760 3768 3796 3798 3808", "B3LYP-D4_atoms_Å": "Al 0.000 0.000 0.000; O 0.531 -1.255 1.292; S 1.803 -2.015 1.552; N 1.936 -2.957 0.184; O 1.656 -2.823 2.732; O 2.948 -1.122 1.502; H 2.904 -3.263 0.047; H 1.321 -3.777 0.234; O 0.667 -1.108 -1.416; O -0.664 1.172 1.355; O -1.723 -0.826 -0.010; O 1.687 0.889 0.156; O -0.584 1.216 -1.347; H 1.202 -1.885 -1.087; H 0.048 -1.443 -2.088; H -0.213 2.008 1.563; H -1.617 1.299 1.498; H -2.348 -0.673 -0.740; H -1.835 -1.745 0.289; H 2.410 0.394 0.609; H 2.070 1.339 -0.617; H -0.862 2.121 -1.124; H -0.184 1.237 -2.234", "its_clusters_with_outer_waters": [{"hydrogen_bonds_given_to_the_outer_waters": 9, "hydrogen_bonds_taken_from_them": 1, "ωB97M-V_charge_on_them_e": 0.77, "B3LYP-D4_bonds_to_the_centre_Å": {"sulfuryl O of H₂NSO₃": [1.917], "H₂O": [1.871, 1.887, 1.903, 1.92, 1.934]}, "ωB97M-V_chemical_potential_less_that_with_no_outer_waters_kJ_per_mol": -71.1}], "the_first_cluster's_B3LYP-D4_atoms_Å": "Al 0.000 0.000 0.000; O 0.876 -1.437 0.918; S 2.153 -2.191 0.737; N 1.926 -2.949 -0.711; O 2.299 -3.148 1.818; O 3.280 -1.295 0.544; H 2.808 -3.313 -1.081; H 1.209 -3.701 -0.634; O 0.411 -0.823 -1.685; O -0.308 0.852 1.673; O -1.629 -0.928 0.216; O 1.694 0.930 -0.071; O -0.817 1.415 -0.912; H 0.962 -1.643 -1.622; H -0.278 -0.956 -2.399; H 0.078 1.765 1.804; H -1.242 0.884 2.006; H -2.337 -0.901 -0.487; H -1.662 -1.823 0.663; H 2.490 0.386 0.103; H 1.880 1.483 -0.881; H -1.516 1.960 -0.449; H -1.041 1.429 -1.888; O -1.705 -3.300 1.380; H -1.138 -3.344 2.197; H -2.584 -3.611 1.644; O -2.789 2.749 0.246; H -2.655 3.677 0.492; H -2.937 2.260 1.089; O -1.609 1.695 -3.418; H -2.515 1.962 -3.131; H -1.089 2.504 -3.650; O 0.011 -3.474 3.461; H -0.033 -2.728 4.079; H 0.858 -3.355 2.982; O 0.688 3.289 2.021; H 0.055 3.956 1.709; H 1.457 3.392 1.436; O 0.176 3.705 -3.817; H 0.875 3.320 -3.243; H -0.048 4.553 -3.406; O -3.449 -0.844 -1.722; H -2.863 -1.045 -2.490; H -4.118 -1.546 -1.701; O -4.057 1.885 -2.141; H -3.976 0.917 -1.998; H -3.732 2.269 -1.300; O -1.445 -0.957 -3.559; H -1.302 -1.416 -4.400; H -1.474 0.014 -3.753; O -2.884 1.107 2.465; H -3.436 0.314 2.371; H -3.064 1.444 3.357; O 2.168 2.402 -2.256; H 2.868 3.049 -2.067; H 2.559 1.807 -2.918; O -0.230 -4.823 -0.401; H -0.831 -4.323 0.200; H -0.725 -4.918 -1.229"}], "run_times": ["a search by a learned potential (OrbMol-v2, with a cheap continuum), with single points by B3LYP-D4 in C-PCM water in PySCF, 3 runs (3 to 22 atoms): 18 to 154 s each on 8 vCPUs (AMD EPYC).", "relaxation of the likeliest forms by B3LYP-D4 in C-PCM water, in PySCF, 2 runs (19 to 23 atoms): 181 to 848 s each on 8 vCPUs (AMD EPYC).", "a search by a learned potential (OrbMol-v2, with a cheap continuum), with single points and forces by B3LYP-D4 in C-PCM water in PySCF (22 atoms): 209 s on 8 vCPUs (AMD EPYC).", "relaxation of the likeliest forms by B3LYP-D4 in C-PCM water, in PySCF, 2 runs (3 to 7 atoms): 17 to 68 s each on 4 vCPUs (AMD EPYC).", "vibrations by B3LYP-D4 in C-PCM water, in PySCF, 2 runs (3 to 7 atoms): 5 to 59 s each on 4 vCPUs (AMD EPYC).", "def2-TZVPD single points in PySCF, in four functionals in SMD water, and in ωB97M-V also in C-PCM and a vacuum, 8 runs (3 to 23 atoms): 11 to 906 s each on 4 vCPUs (AMD EPYC, Intel Xeon).", "vibrations by B3LYP-D4 in C-PCM water, in PySCF, 2 runs (19 to 23 atoms): 289 to 575 s each on 16 vCPUs (AMD EPYC).", "a search of outer waters by a learned potential (OrbMol-v2, with a cheap continuum), 7 runs (43 to 59 atoms): 357 to 1,517 s each on 32 vCPUs (AMD EPYC, Intel Xeon).", "relaxation with outer waters by B3LYP-D4 in C-PCM water, in PySCF, 7 runs (43 to 59 atoms): 400 to 2,352 s each on 16 vCPUs (AMD EPYC, Intel Xeon).", "vibrations with outer waters by B3LYP-D4 in C-PCM water, in PySCF, 12 runs (43 to 59 atoms): 1,380 to 2,334 s each on 32 vCPUs (AMD EPYC, Intel Xeon).", "def2-TZVPD single points in PySCF, in three functionals in SMD water, 6 runs (43 to 55 atoms): 456 to 2,255 s each on 16 vCPUs (AMD EPYC).", "a search by a learned potential (OrbMol-v2, with a cheap continuum), with single points and forces by B3LYP-D4 in C-PCM water in PySCF (23 atoms): 388 s on 16 vCPUs (AMD EPYC).", "def2-TZVPD single points in PySCF, in three functionals in SMD water (59 atoms): 954 s on 32 vCPUs (AMD EPYC)."]}